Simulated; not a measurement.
{"formula": "RbH", "space_group": "Fm-3m", "property": "Seebeck coefficient against doping and temperature", "of": {"carriers": "electrons"}, "method": {"name": "Boltzmann equation at a constant relaxation time, on r²SCAN's bands with spin–orbit coupling and without rVV10", "program": "The DFT code and BoltzTraP2 26.3.1", "known_error": "In our only tests with gaps over 1 eV in r²SCAN, on three oxides and TiCoSb, whose gaps reach 2.2 eV, it fell short of all 14 measured coefficients, typically by a third."}, "notes": ["BoltzTraP2 interpolated the bands from 114 k-points that symmetry leaves distinct, and misses further points near the edges by about 1 meV.", "Each mass is that of one parabolic band with as many electrons and the same conductivity or Seebeck coefficient.", "While one sign of carrier conducts, the coefficient depends on how the relaxation time changes with energy, and not on its length. The second set of values has scattering in proportion to the density of states, which in doped crystals missed measurements by more, nearly always falling short, and sometimes had the wrong sign.", "The highest power factor is sought among the dopings of 10¹⁷ to 10²¹ per cm³ that give the coefficient the carriers' own sign, and leave the Fermi level within 0.5 eV of the gap.", "Doping only moves the Fermi level in the static crystal's bands, which is crude at 10²¹ per cm³. Phonon drag and polarons are left out, and whether the crystal can be so doped or so heated isn't calculated.", "The remaining notes are on the crystal's structure and ground state.", "The gap in r²SCAN+rVV10 is typically 20 to 30% too narrow, by our tests."], "caution": "The crystal's structure or ground state is in some doubt; see the notes after the results.", "structure": {"cell": {"a": 5.948}, "sites": [["Rb", "4a", 0, 0, 0], ["H", "4b", 0.5, 0.5, 0.5]], "relaxed_in": "r²SCAN+rVV10", "starting_structure": "a measured one, of the deuterated compound, from the Crystallography Open Database"}, "values": {"net_doping_per_cm3": [1e+18, 1e+19, 1e+20, 1e+21], "seebeck_coefficient_microvolt_per_K": {"300 K": [-524, -327, -146, -39], "600 K": [-614, -416, -225, -76], "900 K": [-668, -470, -275, -108]}, "seebeck_coefficient_with_scattering_by_density_of_states_microvolt_per_K": {"300 K": [-474, -280, -110, -23], "600 K": [-566, -368, -181, -47], "900 K": [-618, -420, -227, -71]}, "conductivity_over_relaxation_time_1e18_per_ohm_m_s": {"300 K": [0.057, 0.57, 5.6, 52], "600 K": [0.056, 0.56, 5.5, 52], "900 K": [0.054, 0.54, 5.4, 51]}, "fermi_level_above_the_conduction_band_bottom_eV": {"300 K": [-0.09, -0.03, 0.05, 0.27], "600 K": [-0.24, -0.12, 0.02, 0.26], "900 K": [-0.41, -0.23, -0.04, 0.25]}, "conductivity_mass_in_electron_masses": {"300 K": [0.49, 0.49, 0.5, 0.54], "600 K": [0.51, 0.51, 0.51, 0.55], "900 K": [0.52, 0.52, 0.52, 0.56]}, "seebeck_mass_in_electron_masses": {"300 K": [1.3, 1.3, 1.3, 1.3], "600 K": [1.3, 1.3, 1.3, 1.3], "900 K": [1.3, 1.3, 1.3, 1.3]}, "highest_power_factor_over_relaxation_time_1e10_W_per_m_K2_s": {"300 K": 12, "600 K": 34, "900 K": 61}, "doping_at_that_power_factor_per_cm3": {"300 K": 1e+20, "600 K": 3e+20, "900 K": 7e+20}, "seebeck_coefficient_at_that_power_factor_microvolt_per_K": {"300 K": -129, "600 K": -135, "900 K": -134}, "gap_of_these_bands_eV": 3.31}, "ground_state": {"method": "r²SCAN+rVV10", "program": "dft", "energy_above_hull_meV_per_atom": 0, "magnetic_order": "none"}, "notes_on_the_results": {"notes": ["The bands have a gap of 3.31 eV, against a gap of 3.31 eV without spin–orbit coupling.", "Within 0.3 eV of their bottom, the conduction bands have minima at L (4 valleys). Valleys with a barrier of under 15 meV between them count as one.", "The remaining notes are on the crystal's structure and ground state.", "Learned potentials relaxed some other structures of this formula and put them higher, and DFT didn't calculate them, so one may still be lower."]}, "run_times": {"this_property": ["r²SCAN single point, 2 runs (2 atoms): 3 s (6×6×6 k-mesh) and 4 s (9×9×9 k-mesh) on 4 vCPUs (AMD EPYC).", "r²SCAN single point with band energies, 2 runs (2 atoms, 6×6×6 k-mesh): 4 s (bands at 47 k-points) and 4 s (bands at 3 k-points) on 4 vCPUs.", "r²SCAN+SOC single point with band energies, 3 runs (2 atoms, 6×6×6 k-mesh): from 5 s (bands at 35 k-points) to 5 s (bands at 34 k-points) on 4 vCPUs (AMD EPYC), summing to 15 s.", "BoltzTraP2, band interpolation and Boltzmann transport (2 atoms, 2 bands, 114 irreducible k-points): 5 s on 4 vCPUs (AMD EPYC).", "BoltzTraP2, band interpolation and search for valleys (2 atoms, 2 bands, 114 irreducible k-points): 3 s on 4 vCPUs (AMD EPYC).", "Together these used 2.5 vCPU-minutes."]}}